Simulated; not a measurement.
{"material": "amorphous Hf₀.₇Ti₀.₃O₁.₄₅N₀.₃₆ on monolayer WSe₂", "family": "amorphous insulators on monolayer channels", "design": {"channel": "WSe2", "host": "Hf", "guest": "Ti", "share": 0.3, "nitrogen": 0.2}, "what": "one periodic stack of amorphous Hf₀.₇Ti₀.₃O₁.₄₅N₀.₃₆ and monolayer WSe₂, with two interfaces", "formula": "Hf30Ti13W12H8N16O66Se24", "method": "A stack is periodic, with one perfect trigonal prismatic sheet of 12 formula units between the two faces of a film of the insulator. The film was melted and quenched alone by the learned potential PET-MAD, with every mass set to 25 u, and four hydrogens on each face, which extra anions balance (two H₂O in an oxide). Restraints kept it within 21 Å, the anions apart, and each hydrogen on an anion near its face. That potential, with D3's dispersion, laid the sheet on the film and set the stack's height. Then r²SCAN+rVV10 relaxed its atoms for up to about eight steps at Γ, and r²SCAN at one other k-point lined up the sheet and the film's middle by the potentials at their atoms. The insulator's edges are medians over 6 cells of the glass alone, which PET-MAD quenched and r²SCAN relaxed. They are from PBE0 with 1/ε∞ of exact exchange, in one snapshot of PET-MAD's zero-point and 300 K vibrations. The sheet is cut from the 2H crystal, as r²SCAN+rVV10 relaxes that. Its edges are the free sheet's in HSE06, each moved as spin–orbit coupling moves r²SCAN's. The code is our DFT code, but for the crystal, the spin–orbit shifts and the glass's ε∞, which are VASP's.", "check_against_measurements": {"summary": "This method failed its check, against 20 barriers for holes by photoemission on MoS₂ and WS₂ of one or more layers. A change of insulator was 1.31 eV off (root mean square), where 0.5 was allowed and predicting no change gives 1.28. The values were 1.0 eV off, and the worst, one each of TiO₂ and ZnO, 2.5 eV. Three changes of channel on silica were 0.95 eV off, against 0.57. Six conduction edges by internal photoemission were from 0.4 eV too low to 1.4 eV too high. These figures are from before hydrogen was tethered to the anions in the melt. The channel's gap, which the barrier for electrons subtracts, is unchecked, as are the density, the permittivity and the bonds.", "properties": {}}, "caveats": ["The barriers rest on the dipoles of the film's faces, which the potential and the assumed amount of hydrogen set, and the standard errors leave that out. The potential feels no long-range field, and nothing keeps a film unpolarised. So a stack's barriers are for the film's middle, between faces whose own can differ by 2 eV. An insulator that is grown on a sheet may meet it quite differently, and its screening of the sheet's gap isn't included.", "A stack has a gap if r²SCAN gives it over 0.3 eV at its one k-point. The others are averaged in, and the mean is unsound if they are the majority.", "By our own rule, a cell is partly crystallised if its cations' strongest Bragg peak is over half a perfect crystal's. Glassy ones have 0.15 to 0.4 of it, and some lie between.", "The hybrid's gaps of these glasses can miss those of real films by about 2 eV either way. Silica's is 9.9 eV against a measured 8.9 (Afanas'ev and Stesmans, 2000).", "The quick quench leaves defects in some films, such as molecules of water, or silicon with under four anions."], "this_stack": {"electron_barrier_ev": 0.863, "hole_barrier_ev": 1.468, "r2scan_gap_at_one_k_point_ev": 1.903}, "mean_of_all_stacks": {"electron_barrier_ev": 0.679, "hole_barrier_ev": 1.654, "percent_with_a_gap": 100.0}, "partly_crystallised": false, "strongest_bragg_peak_of_the_cations": 0.276, "closest_pair_across_without_hydrogen": {"atoms": "Se–O", "angstrom": 3.06}, "hydrogens_on_no_anion": 0, "oxygens_with_two_or_more_hydrogens": 0, "quench_ps": 13.8, "structure_from_learned_potential": {"lattice_angstrom": [[11.424, 0.0, 0.0], [-5.712, 9.894, 0.0], [0.0, 0.0, 24.435]], "sites_fractional": [["W", 0.1743, 0.6654, 0.0743], ["Se", 0.8399, 0.3302, 0.0069], ["Se", 0.8395, 0.3328, 0.1427], ["W", 0.339, 0.9986, 0.0757], ["Se", 0.0066, 0.666, 0.0062], ["Se", 0.0054, 0.6656, 0.1395], ["W", 0.1722, 0.1652, 0.0755], ["Se", 0.8389, 0.8333, 0.0063], ["Se", 0.8389, 0.8321, 0.1428], ["W", 0.3391, 0.4991, 0.0751], ["Se", 0.0063, 0.1654, 0.0071], ["Se", 0.0055, 0.1658, 0.1437], ["W", 0.506, 0.8321, 0.0752], ["Se", 0.1727, 0.498, 0.0066], ["Se", 0.1723, 0.4992, 0.1432], ["W", 0.5053, 0.331, 0.0748], ["Se", 0.1742, 0.0004, 0.0069], ["Se", 0.1717, 0.9983, 0.1436], ["W", 0.6724, 0.667, 0.0745], ["Se", 0.3388, 0.3316, 0.0072], ["Se", 0.3396, 0.3326, 0.143], ["W", 0.8392, 0.9991, 0.0752], ["Se", 0.5052, 0.6657, 0.0067], ["Se", 0.5062, 0.6655, 0.1431], ["W", 0.6724, 0.1652, 0.0752], ["Se", 0.3405, 0.8334, 0.0069], ["Se", 0.3389, 0.8311, 0.1433], ["W", 0.839, 0.4972, 0.0737], ["Se", 0.505, 0.1639, 0.0075], ["Se", 0.5065, 0.1661, 0.1435], ["W", 0.0059, 0.8345, 0.0741], ["Se", 0.6716, 0.4991, 0.007], ["Se", 0.6743, 0.4995, 0.1413], ["W", 0.0063, 0.3322, 0.0752], ["Se", 0.6725, 0.9988, 0.0069], ["Se", 0.6725, 0.999, 0.1434], ["Hf", 0.0311, 0.781, 0.3283], ["Ti", 0.1348, 0.7295, 0.7704], ["O", 0.2102, 0.3679, 0.5351], ["Hf", 0.3498, 0.5815, 0.6763], ["O", 0.6663, 0.895, 0.811], ["Hf", 0.8345, 0.0985, 0.769], ["O", 0.2683, 0.2687, 0.3989], ["O", 0.6286, 0.1515, 0.5178], ["O", 0.3758, 0.0343, 0.5759], ["O", 0.9327, 0.9104, 0.4427], ["Ti", 0.2442, 0.2558, 0.6817], ["N", 0.9507, 0.3373, 0.286], ["O", 0.6593, 0.0306, 0.7287], ["Hf", 0.4202, 0.0273, 0.351], ["Hf", 0.7532, 0.1884, 0.4528], ["O", 0.1526, 0.5441, 0.4668], ["O", 0.8451, 0.9564, 0.7088], ["O", 0.5514, 0.0681, 0.4233], ["O", 0.3957, 0.9345, 0.7112], ["O", 0.5844, 0.0734, 0.3117], ["O", 0.7022, 0.3184, 0.271], ["O", 0.6156, 0.7779, 0.3865], ["O", 0.9778, 0.0462, 0.7977], ["O", 0.0716, 0.3474, 0.3879], ["O", 0.4231, 0.5707, 0.6015], ["O", 0.8334, 0.0889, 0.3282], ["O", 0.9584, 0.2751, 0.7308], ["N", 0.151, 0.5595, 0.681], ["Hf", 0.4221, 0.0866, 0.4887], ["O", 0.8924, 0.1757, 0.6264], ["O", 0.5276, 0.4661, 0.3633], ["O", 0.4588, 0.2658, 0.5284], ["Hf", 0.8665, 0.9685, 0.623], ["O", 0.4882, 0.0418, 0.8082], ["Hf", 0.5056, 0.2276, 0.6099], ["O", 0.8927, 0.6454, 0.5797], ["Ti", 0.6933, 0.7504, 0.7128], ["Ti", 0.0421, 0.2473, 0.5687], ["O", 0.4524, 0.2467, 0.7989], ["Ti", 0.0228, 0.374, 0.6701], ["O", 0.7007, 0.3652, 0.5913], ["N", 0.9978, 0.6597, 0.4773], ["Hf", 0.1858, 0.7354, 0.4301], ["O", 0.3495, 0.0977, 0.4147], ["O", 0.6136, 0.1344, 0.6331], ["O", 0.5331, 0.7375, 0.4901], ["O", 0.8881, 0.1981, 0.5192], ["O", 0.5203, 0.4107, 0.6265], ["O", 0.782, 0.1907, 0.8235], ["Hf", 0.8383, 0.7062, 0.5117], ["Hf", 0.354, 0.0644, 0.758], ["O", 0.0223, 0.6542, 0.2636], ["O", 0.8525, 0.5171, 0.674], ["Hf", 0.4845, 0.8688, 0.7771], ["N", 0.3748, 0.8181, 0.3737], ["O", 0.7787, 0.5272, 0.3412], ["O", 0.2316, 0.9353, 0.2992], ["Ti", 0.3645, 0.3229, 0.3361], ["O", 0.4267, 0.7944, 0.6066], ["O", 0.4142, 0.458, 0.4756], ["N", 0.3561, 0.4162, 0.7142], ["N", 0.6608, 0.5728, 0.7122], ["Hf", 0.5978, 0.75, 0.5707], ["N", 0.0258, 0.0843, 0.5643], ["Hf", 0.5318, 0.8733, 0.4369], ["O", 0.5024, 0.7017, 0.2823], ["Hf", 0.2082, 0.3864, 0.4478], ["Hf", 0.0202, 0.9227, 0.7353], ["O", 0.2951, 0.2144, 0.6112], ["O", 0.1735, 0.916, 0.7869], ["N", 0.0349, 0.6129, 0.368], ["O", 0.3577, 0.5522, 0.3922], ["O", 0.6383, 0.5883, 0.5464], ["Ti", 0.8961, 0.0198, 0.493], ["O", 0.8754, 0.8058, 0.3307], ["Ti", 0.0208, 0.5296, 0.5158], ["Ti", 0.6308, 0.4045, 0.3058], ["O", 0.7764, 0.3014, 0.382], ["N", 0.6533, 0.3175, 0.8967], ["O", 0.7023, 0.3988, 0.7677], ["N", 0.3526, 0.8659, 0.4842], ["N", 0.7556, 0.0095, 0.4424], ["N", 0.8093, 0.8613, 0.5381], ["O", 0.2021, 0.0212, 0.502], ["Ti", 0.856, 0.6011, 0.7474], ["N", 0.0381, 0.7513, 0.708], ["N", 0.977, 0.6114, 0.7986], ["O", 0.8439, 0.7645, 0.7639], ["O", 0.7361, 0.5965, 0.4435], ["O", 0.0426, 0.9738, 0.652], ["Hf", 0.5505, 0.9471, 0.6614], ["Hf", 0.1486, 0.0623, 0.425], ["O", 0.1484, 0.6355, 0.5686], ["Ti", 0.7643, 0.2204, 0.3123], ["Hf", 0.717, 0.5565, 0.629], ["O", 0.546, 0.4714, 0.26], ["O", 0.224, 0.5789, 0.2978], ["O", 0.9612, 0.4084, 0.5931], ["Hf", 0.2996, 0.8245, 0.5642], ["O", 0.8535, 0.3926, 0.4799], ["O", 0.1498, 0.8406, 0.6035], ["O", 0.1445, 0.3231, 0.6425], ["Hf", 0.0455, 0.2386, 0.3243], ["Hf", 0.5232, 0.3825, 0.7355], ["O", 0.134, 0.8705, 0.3971], ["N", 0.513, 0.7531, 0.7104], ["O", 0.0381, 0.0647, 0.3564], ["Hf", 0.8304, 0.9323, 0.3718], ["Hf", 0.553, 0.5934, 0.4249], ["O", 0.3001, 0.7365, 0.7955], ["Hf", 0.8549, 0.5127, 0.4136], ["Hf", 0.0362, 0.6448, 0.64], ["Hf", 0.6435, 0.2445, 0.8209], ["N", 0.729, 0.7526, 0.6373], ["Hf", 0.4111, 0.4108, 0.5552], ["Hf", 0.1694, 0.0217, 0.584], ["O", 0.2037, 0.1194, 0.7311], ["O", 0.2314, 0.3057, 0.2913], ["O", 0.4525, 0.2074, 0.693], ["Hf", 0.7717, 0.2364, 0.5813], ["Ti", 0.0482, 0.5191, 0.3035], ["O", 0.6783, 0.9467, 0.6015], ["O", 0.0747, 0.1718, 0.4631], ["O", 0.451, 0.2261, 0.3203], ["Ti", 0.382, 0.672, 0.3359], ["H", 0.245, 0.9584, 0.2608], ["H", 0.5311, 0.4445, 0.222], ["H", 0.5289, 0.636, 0.2718], ["H", 0.0132, 0.6577, 0.2237], ["H", 0.6879, 0.8604, 0.8427], ["H", 0.0477, 0.0984, 0.8234], ["H", 0.6009, 0.3639, 0.9069], ["H", 0.7421, 0.3601, 0.9173]]}, "structure_after_r2scan": {"lattice_angstrom": [[11.424, 0.0, 0.0], [-5.712, 9.894, 0.0], [0.0, 0.0, 24.435]], "sites_fractional": [["W", 0.1226, 0.5872, 0.0787], ["Se", 0.7879, 0.2515, 0.0103], ["Se", 0.7872, 0.2531, 0.1477], ["W", 0.288, 0.9203, 0.0793], ["Se", 0.9543, 0.5868, 0.0103], ["Se", 0.9519, 0.5841, 0.1445], ["W", 0.1215, 0.0873, 0.0798], ["Se", 0.7871, 0.7545, 0.0109], ["Se", 0.7882, 0.754, 0.1484], ["W", 0.2874, 0.4201, 0.0796], ["Se", 0.9547, 0.087, 0.0116], ["Se", 0.9547, 0.0878, 0.1483], ["W", 0.4542, 0.7544, 0.0796], ["Se", 0.1214, 0.4199, 0.0108], ["Se", 0.1212, 0.421, 0.148], ["W", 0.4535, 0.2529, 0.0793], ["Se", 0.1215, 0.9213, 0.011], ["Se", 0.1208, 0.9196, 0.1477], ["W", 0.6214, 0.5886, 0.0798], ["Se", 0.2872, 0.2535, 0.0111], ["Se", 0.2883, 0.2541, 0.1481], ["W", 0.7877, 0.9204, 0.0799], ["Se", 0.4543, 0.5875, 0.0114], ["Se", 0.4537, 0.5874, 0.1478], ["W", 0.6212, 0.0869, 0.0792], ["Se", 0.2887, 0.7546, 0.0106], ["Se", 0.2874, 0.7535, 0.1479], ["W", 0.7859, 0.4172, 0.0781], ["Se", 0.4546, 0.0872, 0.0107], ["Se", 0.4546, 0.0869, 0.1479], ["W", 0.9536, 0.7544, 0.0787], ["Se", 0.6192, 0.4215, 0.0117], ["Se", 0.6219, 0.4198, 0.1468], ["W", 0.9546, 0.2542, 0.0796], ["Se", 0.6213, 0.9201, 0.0112], ["Se", 0.6209, 0.9208, 0.1483], ["Hf", 0.0386, 0.7998, 0.3265], ["Ti", 0.1513, 0.7459, 0.7664], ["O", 0.2262, 0.3911, 0.5334], ["Hf", 0.3621, 0.5989, 0.676], ["O", 0.681, 0.9109, 0.8094], ["Hf", 0.8503, 0.1164, 0.7676], ["O", 0.2856, 0.2932, 0.3973], ["O", 0.6428, 0.1745, 0.5159], ["O", 0.3882, 0.0543, 0.5741], ["O", 0.9457, 0.9377, 0.4398], ["Ti", 0.253, 0.2751, 0.6813], ["N", 0.9669, 0.3662, 0.2847], ["O", 0.6741, 0.05, 0.7273], ["Hf", 0.4356, 0.0519, 0.3488], ["Hf", 0.7666, 0.2131, 0.4511], ["O", 0.1708, 0.5713, 0.4639], ["O", 0.8603, 0.9765, 0.7076], ["O", 0.5657, 0.0927, 0.4216], ["O", 0.4085, 0.9533, 0.7094], ["O", 0.6006, 0.0997, 0.3097], ["O", 0.7169, 0.3476, 0.2701], ["O", 0.6295, 0.8015, 0.3854], ["O", 0.9916, 0.0626, 0.7972], ["O", 0.0911, 0.3758, 0.3853], ["O", 0.4375, 0.5918, 0.6014], ["O", 0.849, 0.1187, 0.3269], ["O", 0.9782, 0.2889, 0.7285], ["N", 0.1637, 0.5801, 0.6815], ["Hf", 0.4355, 0.1089, 0.4868], ["O", 0.9085, 0.1973, 0.6241], ["O", 0.5511, 0.482, 0.3681], ["O", 0.4703, 0.2869, 0.5272], ["Hf", 0.8813, 0.9896, 0.6223], ["O", 0.5023, 0.0594, 0.8063], ["Hf", 0.5179, 0.2472, 0.6087], ["O", 0.9061, 0.6656, 0.5787], ["Ti", 0.7066, 0.7688, 0.7115], ["Ti", 0.0571, 0.2677, 0.5666], ["O", 0.4664, 0.2644, 0.7979], ["Ti", 0.0368, 0.395, 0.6686], ["O", 0.7123, 0.3854, 0.5895], ["N", 0.0128, 0.6839, 0.4757], ["Hf", 0.201, 0.7629, 0.4283], ["O", 0.3606, 0.1159, 0.4127], ["O", 0.6273, 0.1542, 0.6308], ["O", 0.5489, 0.7631, 0.4899], ["O", 0.9018, 0.2217, 0.5178], ["O", 0.5331, 0.4305, 0.6252], ["O", 0.7976, 0.2108, 0.8208], ["Hf", 0.8502, 0.7272, 0.5124], ["Hf", 0.3679, 0.082, 0.7566], ["O", 0.0456, 0.6805, 0.2617], ["O", 0.8641, 0.5372, 0.6732], ["Hf", 0.5007, 0.8873, 0.7765], ["N", 0.3905, 0.8409, 0.3731], ["O", 0.8013, 0.5625, 0.3383], ["O", 0.2457, 0.95, 0.2988], ["Ti", 0.3843, 0.3507, 0.3342], ["O", 0.4428, 0.8164, 0.6042], ["O", 0.4305, 0.4847, 0.4746], ["N", 0.3688, 0.4342, 0.7134], ["N", 0.6737, 0.5916, 0.7111], ["Hf", 0.6087, 0.7715, 0.571], ["N", 0.0404, 0.1054, 0.5626], ["Hf", 0.5477, 0.8976, 0.4364], ["O", 0.5241, 0.7384, 0.2794], ["Hf", 0.2262, 0.4109, 0.4461], ["Hf", 0.0352, 0.9408, 0.7336], ["O", 0.3079, 0.232, 0.6118], ["O", 0.1876, 0.9327, 0.7844], ["N", 0.0498, 0.6367, 0.3674], ["O", 0.3783, 0.5726, 0.3881], ["O", 0.6515, 0.6105, 0.5456], ["Ti", 0.9098, 0.0429, 0.4911], ["O", 0.8891, 0.8344, 0.3276], ["Ti", 0.0376, 0.5552, 0.5129], ["Ti", 0.6475, 0.433, 0.3066], ["O", 0.7842, 0.3279, 0.38], ["N", 0.6606, 0.3254, 0.8965], ["O", 0.7169, 0.4194, 0.768], ["N", 0.3673, 0.8901, 0.4828], ["N", 0.77, 0.0349, 0.4406], ["N", 0.826, 0.8853, 0.537], ["O", 0.2153, 0.0445, 0.5001], ["Ti", 0.8719, 0.6224, 0.7462], ["N", 0.0494, 0.7694, 0.706], ["N", 0.9955, 0.6294, 0.7965], ["O", 0.8588, 0.7839, 0.7628], ["O", 0.7524, 0.6216, 0.4426], ["O", 0.0572, 0.9939, 0.6505], ["Hf", 0.5639, 0.9682, 0.6607], ["Hf", 0.1627, 0.0863, 0.4235], ["O", 0.163, 0.6557, 0.5668], ["Ti", 0.7792, 0.2478, 0.311], ["Hf", 0.7292, 0.5752, 0.6281], ["O", 0.5385, 0.4875, 0.2672], ["O", 0.2454, 0.6014, 0.297], ["O", 0.9727, 0.4324, 0.5957], ["Hf", 0.3142, 0.8454, 0.5629], ["O", 0.8712, 0.4167, 0.4776], ["O", 0.1632, 0.8599, 0.602], ["O", 0.1623, 0.35, 0.6401], ["Hf", 0.0627, 0.2649, 0.3223], ["Hf", 0.5367, 0.4005, 0.7353], ["O", 0.1406, 0.8918, 0.395], ["N", 0.5262, 0.772, 0.7083], ["O", 0.0517, 0.0919, 0.355], ["Hf", 0.8451, 0.9596, 0.3695], ["Hf", 0.5703, 0.6177, 0.424], ["O", 0.3172, 0.7555, 0.7932], ["Hf", 0.8686, 0.5375, 0.4122], ["Hf", 0.0477, 0.6628, 0.6379], ["Hf", 0.6577, 0.2616, 0.8191], ["N", 0.7444, 0.7727, 0.6362], ["Hf", 0.4259, 0.4335, 0.5539], ["Hf", 0.1838, 0.0416, 0.5828], ["O", 0.2186, 0.1388, 0.7301], ["O", 0.2474, 0.3281, 0.2898], ["O", 0.4706, 0.2275, 0.6924], ["Hf", 0.7861, 0.259, 0.5802], ["Ti", 0.07, 0.5459, 0.3039], ["O", 0.6931, 0.9667, 0.6016], ["O", 0.0898, 0.1982, 0.4615], ["O", 0.4668, 0.2495, 0.3195], ["Ti", 0.4031, 0.6992, 0.3346], ["H", 0.2576, 0.9554, 0.2596], ["H", 0.5029, 0.4467, 0.232], ["H", 0.5423, 0.6699, 0.2652], ["H", 0.997, 0.6542, 0.227], ["H", 0.7089, 0.872, 0.8379], ["H", 0.064, 0.1179, 0.8219], ["H", 0.6008, 0.3647, 0.9055], ["H", 0.7469, 0.3752, 0.9186]]}, "definitions": "The barrier for holes is the channel's valence edge less the insulator's, and that for electrons is the insulator's conduction edge less the channel's. By our own rule, the glass's valence edge passes over one filled level for every 20 anions, which in oxides usually puts it 0.2 to 0.7 eV under the highest, and with nitrogen can put it further. Its conduction edge passes over up to as many empty levels that are spread over fewer than ten atoms.", "run_times": ["r²SCAN and HSE06 on the channel in our DFT code, 2 runs (3 to 12 atoms): 24 to 45 s each on 16 vCPUs (AMD EPYC, Intel Xeon).", "melt, quench and vibrations of the glass with PET-MAD, 6 runs (104 atoms): 2,166 to 2,610 s each on 4 vCPUs (AMD EPYC).", "r²SCAN relaxation of the glass in our DFT code, 6 runs (104 atoms): 320 to 1,186 s each on 16 vCPUs (AMD EPYC, Intel Xeon).", "levels of the glass in our DFT code, once with HSE06 and twice with dielectric-dependent PBE0, 6 runs (104 atoms): 427 to 773 s each on 16 vCPUs (AMD EPYC, Intel Xeon).", "melt and quench of the film with PET-MAD, 16 runs (133 atoms): 2,144 to 3,457 s each on 4 vCPUs (AMD EPYC).", "relaxation of the sheet on the film with PET-MAD and D3, 16 runs (169 atoms): 366 to 717 s each on 4 vCPUs (AMD EPYC).", "r²SCAN+rVV10 relaxation of the stack in our DFT code, 16 runs (169 atoms): 132 to 255 s each on 16 vCPUs (AMD EPYC, Intel Xeon)."]}